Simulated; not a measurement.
{"formula": "Ni2Rh", "space_group": "Immm", "property": "Bader charges", "method": {"name": "r²SCAN, with Bader's analysis of the density", "program": "our DFT code", "known_error": "In our tests on over 100 crystals, our DFT code's and VASP's mean charges of an element differed by 0.01 e in the median, and by about 0.3 e at most, in perchlorates, where our DFT code's match a calculation with all the electrons."}, "notes": ["A Bader charge is not an oxidation state: in a salt it's usually smaller, and in an alloy it also counts how the atoms share the space.", "Our own script averages the atoms' charges, and gives any maximum of the density on a bond between two like atoms of a non-metal or metalloid to those atoms.", "Electrons between the atoms, as in an electride, count as an atom's unless the density has a maximum there.", "The remaining notes are on the crystal's structure and ground state.", "r²SCAN can give a metal moments that are too large, or that the real one lacks, and can choose the wrong order."], "caution": "The crystal's structure or ground state is in some doubt; see the notes after the results.", "values": {"mean_charges_e": {"Ni": 0.13, "Rh": -0.25}, "mean_basin_volumes_Å3": {"Ni": 10.6, "Rh": 14.4}}, "structure": {"cell": {"a": 2.591, "b": 3.582, "c": 7.647}, "sites": [["Ni", "4i", 0, 0, 0.3317], ["Rh", "2a", 0, 0, 0]], "relaxed_in": "r²SCAN", "starting_structure": "a calculated one, made by putting other elements into a structure from the Materials Project or the Crystallography Open Database and relaxing it with the learned potential PET-OMat"}, "ground_state": {"method": "r²SCAN", "program": "our DFT code", "energy_above_hull_meV_per_atom": 6, "magnetic_order": "ferromagnetic"}, "notes_on_the_results": {"notes": ["The remaining notes are on the crystal's structure and ground state.", "The ground state leaves out spin–orbit coupling, which is strong on Rh, and can change or remove the moments, and with them the order and any gap."]}, "run_times": {"this_property": ["Our DFT code, r²SCAN single point with Bader charges (3 atoms, 6,000 k-points, spin-polarised): 35 s on 16 vCPUs (AMD EPYC)."]}}